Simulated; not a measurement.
{"formula": "Pt(NH3)2Cl2", "space_group": "P-1", "property": "spin–orbit splittings at the band edges", "method": {"name": "r²SCAN with spin–orbit coupling", "program": "dft", "known_error": "In our tests on 11 semiconductors with no atom heavier than tellurium, r²SCAN's split-off energies were typically 5% under the measured ones (in Carrier and Wei, arXiv:cond-mat/0403409), while its gaps are usually too narrow, and its spin splittings have had only one test against measurement (Sakano et al., arXiv:1205.3005)."}, "notes": ["The bands, and so the gap, were made self-consistent with spin–orbit coupling, with no atom moved.", "The crystal has an inversion, which with time reversal keeps every level twofold, so no band's spins are split.", "Coordinates of k are in the reciprocal axes of the conventional cell."], "caution": "The crystal's structure or ground state is in some doubt; see the notes after the results.", "values": {"r²SCAN_gap_without_the_coupling_eV": 1.98, "r²SCAN_gap_with_the_coupling_eV": 1.9, "valence_top_at": "zone-boundary point k = (0.5, 0, 0)", "conduction_bottom_at": "zone-boundary point k = (0.5, 0.5, 0)", "valence_spin_splitting_meV": 0, "valence_spin_splitting_coefficient_α_eV_Å": 0, "conduction_spin_splitting_meV": 0, "conduction_spin_splitting_coefficient_α_eV_Å": 0}, "structure": {"cell": {"a": 6.207, "b": 6.444, "c": 6.675, "alpha": 69.31, "beta": 83.55, "gamma": 87.45}, "sites": [["Pt", "2i", 0.0292, -0.009, 0.2477], ["N", "2i", 0.1326, 0.2966, 0.6977], ["N", "2i", 0.2553, 0.8347, 0.7842], ["H", "2i", 0.0264, 0.4163, 0.7161], ["H", "2i", 0.2118, 0.3539, 0.546], ["H", "2i", 0.2376, 0.6839, 0.9053], ["H", "2i", 0.2433, 0.2758, 0.8053], ["H", "2i", 0.305, 0.8074, 0.6439], ["H", "2i", 0.3793, 0.9138, 0.8158], ["Cl", "2i", 0.2136, 0.318, 0.184], ["Cl", "2i", 0.3503, 0.787, 0.2958]], "relaxed_in": "r²SCAN+rVV10", "starting_structure": "a calculated one from the Materials Cloud three-dimensional crystals database, as copied in the data set Massive Atomic Diversity"}, "ground_state": {"method": "r²SCAN+rVV10", "program": "dft", "energy_above_hull_meV_per_atom": 44, "magnetic_order": "none"}, "notes_on_the_results": {"notes": ["Without the coupling, neither edge is a threefold level that lies clear of the other bands, so no split-off energy is given.", "The remaining notes are on the crystal's structure and ground state.", "In our tests on crystals of molecules, so narrow a gap in r²SCAN+rVV10 was typically 25 to 40% narrower than HSE06's."]}, "run_times": {"this_property": ["r²SCAN single point (22 atoms, 36 k-points): 7 s on 4 vCPUs (AMD EPYC).", "r²SCAN single point (22 atoms, 150 k-points): 7 s on 16 vCPUs (AMD EPYC).", "r²SCAN single point with band energies, 2 runs (22 atoms, 36 k-points): 8 s (bands at 155 k-points) and 8 s (bands at 59 k-points) on 16 vCPUs (AMD EPYC).", "r²SCAN single point with band energies (22 atoms, 36 k-points, bands at 15 k-points): 8 s on 4 vCPUs (AMD EPYC).", "r²SCAN+SOC single point with band energies (22 atoms, 36 k-points, with a search for the band edges over many further k-points): 15 s on 16 vCPUs (AMD EPYC).", "Together these used 11 vCPU-minutes."]}}